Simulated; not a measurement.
{"series": "Responses to fields and strains: AlN with n Mg on cation sites and n Si on cation sites, in a cell of 48 formula units, as a film at -1% strain", "what_changes": "the number n", "about": "These values are gathered from the members' own records, and the series may have further members that aren't given here. A pair of members is compared in the methods that have both. The methods disagree on it if two put it in opposite orders, each by more than any stated margin, and it's otherwise too close to tell if one is within that margin. Signs are counted likewise. A percentage is null where the mean size is within the margin. Agreement between methods doesn't show that they're right.", "quantities": [{"quantity": "the wurtzite phase's static permittivity along c", "methods_and_checks": ["DFT, for one domain at 0 K, from structures that the learned potential PET-MAD proposed. Each functional has its own relaxations. Against measurements, the static permittivity of stress-free cells in r²SCAN+rVV10 had errors of −35 to +15% (9 values) in AlN and its alloys."], "members": [{"member": "n = 0 (Al48N48)", "r²SCAN+rVV10": 8.97, "r²SCAN": 9.0, "PBEsol": 9.59, "LDA": 9.34}, {"member": "n = 4 (Al40Mg4Si4N48)", "r²SCAN+rVV10": 9.14, "r²SCAN": 9.17, "PBEsol": 9.79, "LDA": 9.53}, {"member": "n = 8 (Al32Mg8Si8N48)", "r²SCAN+rVV10": 9.21, "r²SCAN": 9.25, "PBEsol": 9.87, "LDA": 9.6}], "agreement": {"margin": 0.05, "all methods": {"on_each_member's_sign": {"agree": 3, "disagree": 0}, "on_each_pair's_order": {"agree": 3, "disagree": 0}}, "r²SCAN against r²SCAN+rVV10": {"on_each_member's_sign": {"agree": 3, "disagree": 0}, "on_each_pair's_order": {"agree": 3, "disagree": 0}, "mean_difference": 0.0333, "mean_absolute_difference_as_percent_of_the_mean_size": 0.4, "mean_absolute_difference_in_changes_between_members_as_percent_of_their_mean_size": 4.2}, "PBEsol against r²SCAN+rVV10": {"on_each_member's_sign": {"agree": 3, "disagree": 0}, "on_each_pair's_order": {"agree": 3, "disagree": 0}, "mean_difference": 0.643, "mean_absolute_difference_as_percent_of_the_mean_size": 7.1, "mean_absolute_difference_in_changes_between_members_as_percent_of_their_mean_size": 16.7}, "LDA against r²SCAN+rVV10": {"on_each_member's_sign": {"agree": 3, "disagree": 0}, "on_each_pair's_order": {"agree": 3, "disagree": 0}, "mean_difference": 0.383, "mean_absolute_difference_as_percent_of_the_mean_size": 4.2, "mean_absolute_difference_in_changes_between_members_as_percent_of_their_mean_size": 8.3}}}, {"quantity": "the wurtzite phase's e33, in C/m²", "methods_and_checks": ["DFT, for one domain at 0 K, from structures that the learned potential PET-MAD proposed. Each functional has its own relaxations. Against measurements, the constants e of stress-free cells in r²SCAN+rVV10 had errors of −13 to +24% (14 values) in AlN and its alloys."], "members": [{"member": "n = 0 (Al48N48)", "r²SCAN+rVV10": 1.34, "r²SCAN": 1.29, "PBEsol": 1.4, "LDA": 1.46}, {"member": "n = 4 (Al40Mg4Si4N48)", "r²SCAN+rVV10": 1.31, "r²SCAN": 1.26, "PBEsol": 1.38, "LDA": 1.44}, {"member": "n = 8 (Al32Mg8Si8N48)", "r²SCAN+rVV10": 1.26, "r²SCAN": 1.21, "PBEsol": 1.32, "LDA": 1.39}], "agreement": {"margin": 0.015, "all methods": {"on_each_member's_sign": {"agree": 3, "disagree": 0}, "on_each_pair's_order": {"agree": 3, "disagree": 0}}, "r²SCAN against r²SCAN+rVV10": {"on_each_member's_sign": {"agree": 3, "disagree": 0}, "on_each_pair's_order": {"agree": 3, "disagree": 0}, "mean_difference": -0.05, "mean_absolute_difference_as_percent_of_the_mean_size": 3.8, "mean_absolute_difference_in_changes_between_members_as_percent_of_their_mean_size": 0.0}, "PBEsol against r²SCAN+rVV10": {"on_each_member's_sign": {"agree": 3, "disagree": 0}, "on_each_pair's_order": {"agree": 3, "disagree": 0}, "mean_difference": 0.0633, "mean_absolute_difference_as_percent_of_the_mean_size": 4.9, "mean_absolute_difference_in_changes_between_members_as_percent_of_their_mean_size": 12.5}, "LDA against r²SCAN+rVV10": {"on_each_member's_sign": {"agree": 3, "disagree": 0}, "on_each_pair's_order": {"agree": 3, "disagree": 0}, "mean_difference": 0.127, "mean_absolute_difference_as_percent_of_the_mean_size": 9.7, "mean_absolute_difference_in_changes_between_members_as_percent_of_their_mean_size": 12.5}}}, {"quantity": "the wurtzite phase's d33 with its plane clamped, in pm/V", "methods_and_checks": ["DFT, for one domain at 0 K, from structures that the learned potential PET-MAD proposed. Each functional has its own relaxations. Against measurements, the constants d of stress-free cells in r²SCAN+rVV10 had errors of −22 to +28% (9 values) in AlN and its alloys."], "members": [{"member": "n = 0 (Al48N48)", "r²SCAN+rVV10": 3.23, "r²SCAN": 3.13, "PBEsol": 3.67, "LDA": 3.65}, {"member": "n = 4 (Al40Mg4Si4N48)", "r²SCAN+rVV10": 3.34, "r²SCAN": 3.23, "PBEsol": 3.81, "LDA": 3.81}, {"member": "n = 8 (Al32Mg8Si8N48)", "r²SCAN+rVV10": 3.37, "r²SCAN": 3.25, "PBEsol": 3.82, "LDA": 3.83}], "agreement": {"margin": 0.05, "all methods": {"on_each_member's_sign": {"agree": 3, "disagree": 0}, "on_each_pair's_order": {"agree": 2, "disagree": 0, "too_close_to_tell": 1}}, "r²SCAN against r²SCAN+rVV10": {"on_each_member's_sign": {"agree": 3, "disagree": 0}, "on_each_pair's_order": {"agree": 2, "disagree": 0, "too_close_to_tell": 1}, "mean_difference": -0.11, "mean_absolute_difference_as_percent_of_the_mean_size": 3.3, "mean_absolute_difference_in_changes_between_members_as_percent_of_their_mean_size": 14.3}, "PBEsol against r²SCAN+rVV10": {"on_each_member's_sign": {"agree": 3, "disagree": 0}, "on_each_pair's_order": {"agree": 2, "disagree": 0, "too_close_to_tell": 1}, "mean_difference": 0.453, "mean_absolute_difference_as_percent_of_the_mean_size": 13.7, "mean_absolute_difference_in_changes_between_members_as_percent_of_their_mean_size": 21.4}, "LDA against r²SCAN+rVV10": {"on_each_member's_sign": {"agree": 3, "disagree": 0}, "on_each_pair's_order": {"agree": 2, "disagree": 0, "too_close_to_tell": 1}, "mean_difference": 0.45, "mean_absolute_difference_as_percent_of_the_mean_size": 13.6, "mean_absolute_difference_in_changes_between_members_as_percent_of_their_mean_size": 35.7}}}, {"quantity": "the wurtzite phase's thickness coupling kt², in %", "methods_and_checks": ["DFT, for one domain at 0 K, from structures that the learned potential PET-MAD proposed. Each functional has its own relaxations. Against measurements, the coupling of stress-free cells in r²SCAN+rVV10 had errors of −4 to +94% (7 values) in AlN and its alloys."], "members": [{"member": "n = 0 (Al48N48)", "r²SCAN+rVV10": 5.2, "r²SCAN": 4.8, "PBEsol": 5.7, "LDA": 6.1}, {"member": "n = 4 (Al40Mg4Si4N48)", "r²SCAN+rVV10": 5.1, "r²SCAN": 4.8, "PBEsol": 5.7, "LDA": 6.1}, {"member": "n = 8 (Al32Mg8Si8N48)", "r²SCAN+rVV10": 5.0, "r²SCAN": 4.6, "PBEsol": 5.5, "LDA": 5.9}], "agreement": {"margin": 0.15, "all methods": {"on_each_member's_sign": {"agree": 3, "disagree": 0}, "on_each_pair's_order": {"agree": 1, "disagree": 0, "too_close_to_tell": 2}}, "r²SCAN against r²SCAN+rVV10": {"on_each_member's_sign": {"agree": 3, "disagree": 0}, "on_each_pair's_order": {"agree": 1, "disagree": 0, "too_close_to_tell": 2}, "mean_difference": -0.367, "mean_absolute_difference_as_percent_of_the_mean_size": 7.2, "mean_absolute_difference_in_changes_between_members_as_percent_of_their_mean_size": null}, "PBEsol against r²SCAN+rVV10": {"on_each_member's_sign": {"agree": 3, "disagree": 0}, "on_each_pair's_order": {"agree": 1, "disagree": 0, "too_close_to_tell": 2}, "mean_difference": 0.533, "mean_absolute_difference_as_percent_of_the_mean_size": 10.5, "mean_absolute_difference_in_changes_between_members_as_percent_of_their_mean_size": null}, "LDA against r²SCAN+rVV10": {"on_each_member's_sign": {"agree": 3, "disagree": 0}, "on_each_pair's_order": {"agree": 1, "disagree": 0, "too_close_to_tell": 2}, "mean_difference": 0.933, "mean_absolute_difference_as_percent_of_the_mean_size": 18.3, "mean_absolute_difference_in_changes_between_members_as_percent_of_their_mean_size": null}}}, {"quantity": "the wurtzite phase's C33, in GPa", "methods_and_checks": ["DFT, for one domain at 0 K, from structures that the learned potential PET-MAD proposed. Each functional has its own relaxations. Against measurements, the stiffness of stress-free cells in r²SCAN+rVV10 had errors of −16 to +14% (19 values) in AlN and its alloys."], "members": [{"member": "n = 0 (Al48N48)", "r²SCAN+rVV10": 414.0, "r²SCAN": 413.0, "PBEsol": 383.0, "LDA": 401.0}, {"member": "n = 4 (Al40Mg4Si4N48)", "r²SCAN+rVV10": 391.0, "r²SCAN": 390.0, "PBEsol": 361.0, "LDA": 379.0}, {"member": "n = 8 (Al32Mg8Si8N48)", "r²SCAN+rVV10": 375.0, "r²SCAN": 373.0, "PBEsol": 347.0, "LDA": 364.0}], "agreement": {"margin": 1.5, "all methods": {"on_each_member's_sign": {"agree": 3, "disagree": 0}, "on_each_pair's_order": {"agree": 3, "disagree": 0}}, "r²SCAN against r²SCAN+rVV10": {"on_each_member's_sign": {"agree": 3, "disagree": 0}, "on_each_pair's_order": {"agree": 3, "disagree": 0}, "mean_difference": -1.33, "mean_absolute_difference_as_percent_of_the_mean_size": 0.3, "mean_absolute_difference_in_changes_between_members_as_percent_of_their_mean_size": 2.6}, "PBEsol against r²SCAN+rVV10": {"on_each_member's_sign": {"agree": 3, "disagree": 0}, "on_each_pair's_order": {"agree": 3, "disagree": 0}, "mean_difference": -29.7, "mean_absolute_difference_as_percent_of_the_mean_size": 7.5, "mean_absolute_difference_in_changes_between_members_as_percent_of_their_mean_size": 7.7}, "LDA against r²SCAN+rVV10": {"on_each_member's_sign": {"agree": 3, "disagree": 0}, "on_each_pair's_order": {"agree": 3, "disagree": 0}, "mean_difference": -12.0, "mean_absolute_difference_as_percent_of_the_mean_size": 3.1, "mean_absolute_difference_in_changes_between_members_as_percent_of_their_mean_size": 5.1}}}]}